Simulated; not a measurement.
{"formula": "LaPdCuSb2", "space_group": "P4/nmm", "property": "Bader charges", "method": {"name": "r²SCAN, with Bader's analysis of the density", "program": "our DFT code", "known_error": "In our tests on over 100 crystals, our DFT code's and VASP's mean charges of an element differed by 0.01 e in the median, and by about 0.3 e at most, in perchlorates, where our DFT code's match a calculation with all the electrons."}, "notes": ["Sites are numbered by element in the order of the structure's list, and are given only where an element's atoms differ by 0.05 e or more.", "A Bader charge is not an oxidation state: in a salt it's usually smaller, and in an alloy it also counts how the atoms share the space.", "Our own script averages the atoms' charges, and gives any maximum of the density on a bond between two like atoms of a non-metal or metalloid to those atoms.", "Electrons between the atoms, as in an electride, count as an atom's unless the density has a maximum there.", "The values leave out spin–orbit coupling."], "structure": {"origin_choice": 2, "cell": {"a": 4.652, "c": 10.363}, "sites": [["La", "2c", 0.25, 0.25, 0.2365], ["Pd", "2a", 0.75, 0.25, 0], ["Cu", "2c", 0.25, 0.25, 0.6246], ["Sb", "2b", 0.75, 0.25, 0.5], ["Sb", "2c", 0.25, 0.25, 0.8677]], "relaxed_in": "r²SCAN", "starting_structure": "a calculated one from the Open Quantum Materials Database"}, "values": {"mean_charges_e": {"La": 1.59, "Pd": -0.63, "Cu": -0.21, "Sb": -0.38}, "charges_of_unlike_sites_e": {"Sb1": -0.41, "Sb2": -0.34}, "mean_basin_volumes_Å3": {"La": 23.4, "Pd": 20.4, "Cu": 15.8, "Sb": 26.3}}, "ground_state": {"method": "r²SCAN", "program": "our DFT code", "energy_above_hull_meV_per_atom": 46, "magnetic_order": "none"}, "run_times": {"this_property": ["Our DFT code, r²SCAN single point with Bader charges (10 atoms, 384 k-points): 32 s on 4 vCPUs (AMD EPYC)."]}}